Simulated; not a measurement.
{"subject": "a clean grain boundary", "material": "Ta (bcc)", "boundary": "Σ41 (443)[1-10] symmetric tilt boundary", "method": "Plane-wave PAW DFT in our DFT code, at 0 K, without vibrations or spin–orbit coupling. The cell is a periodic bicrystal of 98 atoms, with two equivalent boundaries about 13 Å apart. r²SCAN relaxed its atoms (to 0.01 eV/Å, from a shaken start in place of the program's test for saddles) and its third vector, with the other two held at r²SCAN's bulk lattice. The boundary's energy is the bicrystal's excess over the perfect crystal, on the same k-points in the plane. The work of separation is the energy to part one boundary into two faces in the same repeat, so it has no plastic work and no larger reconstruction. The faces are as the cut leaves them, and may keep part of the boundary. r²SCAN relaxed the faces on a coarser mesh, and their energy is on the bicrystal's. The values in PBEsol and RPBE are single points on r²SCAN's structures, scaled evenly to each method's own bulk volume. The bicrystal's mesh has 54 k-points, a Gaussian smearing of 0.15 eV is extrapolated to none, and the smooth cutoff's middle is 450 eV in r²SCAN, 450 eV in PBEsol and 450 eV in RPBE. The search for lower electronic states was on for these energies.", "search": "Potentials only proposed the structures. 2,012 trials, many with annealing, varied the grains' slide and the boundary's number of atoms, in repeats of up to 2 coincidence cells. Most ran on the learned potential NEP89, and the learned potential PET-MAD ranked the best. The first two searches, which were independent, ended on the same energy. r²SCAN relaxed 4 candidates, and this is the lowest that ended soundly, or the simplest within 0.003 J/m² plus 0.7% of it. The cut is the weakest that the potential found among 91 flat and wavy ones, with the two weakest compared in r²SCAN.", "lab_check": "This sort missed its lab check, of clean boundaries in metals. The median of three of our higher-energy boundaries stood for a polycrystal. The energies were measured hot, and ours are at 0 K. Works of separation are unchecked.", "our_tests": "These are of samples from all our crystals. Of 62 boundaries searched again, about three times as long and from other seeds, 4 fell by 3 to 5% in energy and no other by over 1%. In 30, grains 1.7 times as thick changed the energy by 1.3% on average (at most 6.5%), and the excess volume by 0.03 Å (10% of its mean). Relaxing 13 again, with no symmetry and the program's own tolerances and test for saddles, left 12 within 0.5%, while one grain of the other transformed. On six, VASP's r²SCAN was within 3% of our DFT code's in the work of separation, and in the energy within 4%, or 0.003 J/m² for a twin of 0.02.", "doubts": ["Some of these results are doubtful; see the notes after them."], "geometry": {"relation": "The upper grain is the lower one turned by 180° about the boundary's normal.", "disorientation_deg": 55.9, "lower_grain's_directions": {"x": "[1-10]", "y": "[33-8]"}, "r²SCAN_lattice_constants_A": [3.305, 3.305, 3.305], "in_series": ["symmetric tilt about [1-10], at 124.1° (the tilt angle, which is 0° on (001))"]}, "boundary_energy_J_m2": {"r²SCAN": 1.416, "PBEsol": 1.456, "RPBE": 1.318}, "work_of_separation_J_m2": {"r²SCAN": 4.41, "PBEsol": 4.48, "RPBE": 3.76}, "agreement": "The methods agree on the sign of the boundary's energy, and span 10% of r²SCAN's value. The methods agree on the sign of the work of separation, and span 16% of r²SCAN's value.", "r²SCAN_plain_faces": {"about": "r²SCAN relaxed the perfect crystal's slab, 14 Å thick or more and in its smallest repeat, at the flat cut on this plane that the potential found weakest. Where the grains' planes differ, it's the mean of their two slabs. The work to those faces is the work of that cleaving less the boundary's energy.", "work_of_cleaving_the_perfect_crystal_J_m2": 5.84, "work_of_separation_to_those_faces_J_m2": 4.42}, "r²SCAN_form": {"about": "A bond joins atoms within 3.99 Å. An atom is disturbed if its nearest shells, of twelve or more atoms, lie, as a root mean square, over a tenth of the shortest bond from their places in either grain. A hole's radius is the distance from its middle to the nearest nucleus. Counts are for one boundary.", "excess_volume_A3_per_A2": 0.11, "repeat_in_coincidence_cells": 1, "repeat's_area_A2": 69.9, "the_boundary's_plane_is": "no mirror or glide plane", "disturbed_atoms_per_nm2": 28.6, "net_bonds_missing_per_nm2": 5.7, "bonds_cut_in_separation_per_nm2": 57.2, "shortest_distances_A": {"bicrystal": {"Ta–Ta": 2.52}, "bulk": {"Ta–Ta": 2.86}}, "roomiest_hole's_radius_A": {"bicrystal": 2.15, "bulk": 1.85}}, "r²SCAN_sites": {"about": "The 12 most disturbed of the boundary's unlike sites, and then the bulk's.", "columns": ["element", "height_over_the_boundary_A", "in_each_repeat", "bonds", "shortest_bond_A", "mean_bond_A", "voronoi_volume_A3", "bader_charge_e"], "rows": [["Ta", -0.26, 1, 12, 2.52, 2.97, 17.0, -0.34], ["Ta", -0.17, 1, 12, 2.71, 2.97, 18.0, -0.16], ["Ta", 1.24, 1, 12, 2.59, 2.92, 17.1, -0.21], ["Ta", -0.09, 1, 12, 2.6, 2.93, 17.2, -0.18], ["Ta", 1.23, 1, 12, 2.64, 2.94, 17.6, -0.18], ["Ta", -1.65, 1, 14, 2.79, 3.11, 19.7, 0.22], ["Ta", 0.35, 1, 14, 2.74, 3.16, 19.5, -0.06], ["Ta", -2.71, 1, 13, 2.52, 3.0, 17.1, -0.2], ["Ta", 1.32, 1, 16, 2.81, 3.21, 19.6, 0.13], ["Ta", -0.21, 1, 16, 2.82, 3.22, 19.8, 0.11], ["Ta", -0.2, 1, 16, 2.82, 3.19, 19.5, 0.2], ["Ta", -2.85, 1, 12, 2.71, 2.98, 18.1, -0.19], ["Ta", "bulk", null, 14, 2.86, 3.05, 18.0, 0.0]]}, "r²SCAN_other_forms": [{"repeat_in_coincidence_cells": 2, "boundary_energy_J_m2": 1.445, "excess_volume_A3_per_A2": 0.12}, {"repeat_in_coincidence_cells": 2, "boundary_energy_J_m2": 1.491, "excess_volume_A3_per_A2": 0.12}], "r²SCAN_structure": {"about": "The relaxed bicrystal, in Cartesian Å. One boundary lies at z = 12.76, and the other at about 0.", "cell": [[4.674, 0.0, 0.0], [2.337, 14.963, 0.0], [0.0, 0.0, 25.51]], "atoms": ["Ta 4.67 0.82 0.35", "Ta 2.34 4.89 1.23", "Ta 2.34 10.39 1.24", "Ta 4.67 14.38 1.27", "Ta 4.67 8.83 1.32", "Ta 4.67 3.35 1.59", "Ta 2.34 12.95 2.32", "Ta 2.34 7.45 2.50", "Ta 2.34 1.97 2.58", "Ta 4.67 11.43 2.93", "Ta 4.67 5.95 3.01", "Ta 4.67 0.53 3.37", "Ta 2.34 10.01 3.84", "Ta 2.34 4.51 3.89", "Ta 4.67 14.03 4.22", "Ta 4.67 8.53 4.44", "Ta 4.67 3.05 4.60", "Ta 2.34 12.57 5.05", "Ta 2.34 7.09 5.19", "Ta 2.34 1.60 5.43", "Ta 4.67 11.12 5.81", "Ta 4.67 5.64 5.91", "Ta 4.67 0.13 6.27", "Ta 2.34 9.64 6.56", "Ta 2.34 4.17 6.66", "Ta 4.67 13.65 7.09", "Ta 4.67 8.20 7.28", "Ta 4.67 2.71 7.40", "Ta 2.34 12.20 7.88", "Ta 2.34 6.74 8.00", "Ta 2.34 1.22 8.30", "Ta 4.67 10.74 8.62", "Ta 4.67 5.28 8.71", "Ta 2.34 14.72 9.23", "Ta 2.34 9.31 9.41", "Ta 2.34 3.84 9.49", "Ta 4.67 13.22 9.90", "Ta 4.67 7.81 10.03", "Ta 4.67 2.40 10.04", "Ta 2.34 6.39 10.90", "Ta 2.34 11.85 10.92", "Ta 2.34 0.78 11.10", "Ta 4.67 10.27 11.35", "Ta 4.67 4.85 11.42", "Ta 4.67 1.84 12.49", "Ta 2.34 8.92 12.55", "Ta 2.34 3.42 12.55", "Ta 4.67 12.77 12.58", "Ta 4.67 7.34 12.67", "Ta 2.34 14.14 13.11", "Ta 4.67 10.08 13.98", "Ta 4.67 4.57 13.99", "Ta 2.34 0.59 14.03", "Ta 2.34 6.14 14.08", "Ta 2.34 11.61 14.35", "Ta 4.67 2.01 15.08", "Ta 4.67 7.52 15.26", "Ta 4.67 13.00 15.33", "Ta 2.34 3.53 15.69", "Ta 2.34 9.02 15.76", "Ta 2.34 14.43 16.12", "Ta 4.67 4.96 16.59", "Ta 4.67 10.45 16.65", "Ta 2.34 0.94 16.97", "Ta 2.34 6.43 17.19", "Ta 2.34 11.92 17.35", "Ta 4.67 2.39 17.80", "Ta 4.67 7.87 17.95", "Ta 4.67 13.37 18.19", "Ta 2.34 3.84 18.57", "Ta 2.34 9.32 18.66", "Ta 2.34 14.84 19.02", "Ta 4.67 5.32 19.32", "Ta 4.67 10.79 19.42", "Ta 2.34 1.31 19.85", "Ta 2.34 6.76 20.03", "Ta 2.34 12.25 20.16", "Ta 4.67 2.76 20.64", "Ta 4.67 8.22 20.75", "Ta 4.67 13.75 21.06", "Ta 2.34 4.22 21.38", "Ta 2.34 9.68 21.47", "Ta 4.67 0.24 21.99", "Ta 4.67 5.65 22.17", "Ta 4.67 11.12 22.24", "Ta 2.34 1.74 22.66", "Ta 2.34 7.16 22.79", "Ta 2.34 12.56 22.80", "Ta 4.67 8.57 23.66", "Ta 4.67 3.11 23.68", "Ta 4.67 14.19 23.86", "Ta 2.34 4.69 24.10", "Ta 2.34 10.11 24.18", "Ta 2.34 13.12 25.25", "Ta 4.67 6.05 25.30", "Ta 4.67 11.54 25.31", "Ta 2.34 2.19 25.34", "Ta 2.34 7.63 25.42"]}, "notes_on_the_results": {"doubts": ["The grains are distorted even in their middles (an atom's neighbours lie up to 0.13 Å from their places), so the two boundaries interact. ", "Its other forms may differ from it only in their grains' thickness.", "In r²SCAN the cleaved cell is spin-polarised."]}, "run_times": ["search for the boundary's low forms, on the learned potential NEP89 (in LAMMPS) and the learned potential PET-MAD, 2 runs: 423 to 1,050 s each on 16 vCPUs (Intel Xeon).", "r²SCAN relaxation of the bulk, in our DFT code (1 atoms): 16 s on 16 vCPUs (AMD EPYC).", "r²SCAN relaxation of one form of the boundary, with single points of it and of the perfect crystal, in our DFT code, 2 runs (94 to 98 atoms): 1,988 to 2,266 s each on 16 vCPUs (Intel Xeon).", "r²SCAN relaxation of one form of the boundary, with single points of it and of the perfect crystal, in our DFT code (194 atoms): 1,761 s on 32 vCPUs (AMD EPYC).", "r²SCAN relaxation of one form of the boundary, with single points of it and of the perfect crystal, in our DFT code (196 atoms): 53 s on one H100.", "r²SCAN single points of the bicrystal and the perfect crystal, in our DFT code, 3 runs (98 to 196 atoms): 81 to 176 s each on one H100.", "search for the weakest cut, on the learned potential PET-MAD (98 atoms): 83 s on 16 vCPUs (AMD EPYC).", "r²SCAN relaxation and single point of the cleaved cell, in our DFT code, 3 runs (55 to 98 atoms): 297 to 363 s each on one H100.", "PBEsol relaxation of the bulk, in our DFT code (1 atoms): 15 s on 16 vCPUs (AMD EPYC).", "PBEsol single points of the bicrystal and the perfect crystal, in our DFT code (98 atoms): 43 s on one H100.", "PBEsol single point of the cleaved cell, in our DFT code (98 atoms): 42 s on one H100.", "RPBE relaxation of the bulk, in our DFT code (1 atoms): 19 s on 16 vCPUs (AMD EPYC).", "RPBE single points of the bicrystal and the perfect crystal, in our DFT code (98 atoms): 63 s on one H100.", "RPBE single point of the cleaved cell, in our DFT code (98 atoms): 63 s on one H100.", "search for the perfect crystal's weakest flat cut, on the learned potential PET-MAD (55 atoms): 47 s on 8 vCPUs (AMD EPYC)."]}